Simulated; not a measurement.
{"title": "CH₃Cl breaking its C–Cl bond, on bare Nb(110)", "sort": "an etchant's dissociation", "process": "chemical etching, by neutral molecules or atoms in a vacuum, with no ions, light or solvent", "equation": "the surface + CH₃Cl(g) → CH₃ (on 3 Nb) + Cl (on 3 Nb)", "notation": "A star marks an atom that is bound to the rest of the solid, a dot a dangling bond, and (g) one molecule or atom in the gas.", "surface": "bare Nb(110).", "molecules": ["CH₃Cl, chloromethane"], "series": [{"series": "A molecule breaks one of its bonds on a bare surface (the surface: bare Nb(110))", "what_changes": "the etchant", "here": "CH₃Cl"}, {"series": "A molecule breaks one of its bonds on a bare surface (the etchant: CH₃Cl)", "what_changes": "the surface and its site", "here": "bare Nb(110)"}], "method": {"slab": "The slab was cut from the bulk crystal, with 4 atomic layers. The lowest 2 are held at the bulk's places. For this record DFT relaxed all but the 32 held atoms of the slab's 64 (Nb₆₄), in a periodic cell of 11.41 by 11.41 Å at 109° (1.23 nm²) that is 25 Å high.", "dft": "Plane-wave PAW DFT, with a cutoff of 510 eV (around which the plane waves fade out), a 3×3 mesh of k-points centred on Γ, Gaussian smearing of 0.2 eV and a dipole correction. Each gas is one molecule in a box, at the same cutoff. Structures were converged on r²SCAN+rVV10's own forces, to 0.03 eV/Å unless a doubt says otherwise, by our optimiser, in which a learned potential only chooses the next point. Each energy is then a single point with a search for lower electronic states, magnetic ones included. The values in rev-vdW-DF2 and RPBE are such single points on r²SCAN+rVV10's structures, and not those methods' own minima or saddles. RPBE has no dispersion term, so can put a state that dispersion binds, as it does a large adsorbed molecule, far too high.", "search": "Paths were searched with the potential PET-MAD (PET-MAD-S 1.6, learned from r²SCAN without spin), with D3(BJ) added. From 3 choices of reacting atoms it relaxed 112 poses with the bonds half made, tried to climb from 20 of them to saddles, and drove the bonds from 10 other starts, and found 10 paths, repeats included. The choices were of these sorts: with only Cl drawn to Nb; with Cl drawn to Nb and C to Nb. One of the lowest paths was then tried in DFT. Each saddle has a negative curvature in DFT, and was followed down on both sides. A lower path, or another reaction altogether, may exist. Any barrier between the gas and the path's start wasn't searched for in DFT. Beside those counts, a second search from 40 new starts, with another learned potential, offered DFT no further path. The lowest product was sought from poses of the whole gas, and then by 388 relaxations in another learned potential, with the fragments set down at random sites or as in like cases' products. DFT relaxed 4 of the forms that those searches gave. The times that are listed leave out those searches' runs on the potentials.", "zero_point_terms": "They are harmonic, from the vibrations of 6 atoms at and around the reacting bonds, with all the others held.", "warnings": "The optimiser's points go through the program's interface for dynamics, which can warn of a trajectory's energy whenever the search jumps to an unrelated structure. A real change of electronic state at a given structure shows against its single point, and is then listed as a doubt."}, "known_errors": ["This sort of step hasn't been checked against measurements. Where 17 saddles from the same search were set against experiments, mostly for small molecules on silicon and metals, r²SCAN+rVV10's energy from the gas was off by 0.38 eV on average (70% of their mean size), and too low in 16. In a related check of 14 measured bonds of H, O, Cl and I atoms to metals, r²SCAN+rVV10 overbound by a mean 12% (28% in the four with a halogen), where RPBE erred by 5%.", "In a random 44 steps with a whole barrier, a harder search from another seed moved that by a mean 0.04 eV (3%), and lowered no highest saddle by over 0.05 eV, but in two it found only a barrier 0.3 or 0.5 eV (5 or 48%) higher. Of eight with a partial or stray path, it lowered one by 1.05 eV (75% of those barriers' mean). Of 11 with no barrier, it gave a saddle in one. ", "Energies are electronic ones, extrapolated to no smearing, with no zero-point, thermal or entropy terms and no spin–orbit coupling. They hold for this slab and coverage, and the slab's size wasn't varied for this case."], "doubts": ["Some of these results are doubtful; see the notes after them."], "reacting_bonds": {"mechanism_searched": "One C–Cl bond parts. The halves were drawn towards open atoms of the surface, but are free to end anywhere, or to part further.", "site_and_mechanism": "with only Cl drawn to Nb", "bonds_to_break": ["Cl69–C65"], "pairs_that_the_search_drew_together": ["Nb49–Cl69"]}, "outcome": "One saddle was found on the path.", "values": [{"quantity": "barrier", "definition": "The energy of the saddle less that of the adsorbed complex. The path itself starts 0.04 eV above the latter, and no barrier between those two was calculated.", "eV": {"r²SCAN+rVV10": 0.02, "rev-vdW-DF2": 0.05, "RPBE": 0.11}, "agreement": "The slab's 2 methods with dispersion span 0.03 eV.", "zero_point_term_to_add_eV": {"r²SCAN+rVV10": -0.07}}, {"quantity": "saddle's energy from the gas", "definition": "The energy of the saddle less that of the reactants apart. It's negative where the saddle lies below the gas's level.", "eV": {"r²SCAN+rVV10": -0.84, "rev-vdW-DF2": -0.68, "RPBE": 0.03}, "agreement": "The slab's 2 methods with dispersion agree on the sign, and span 0.16 eV, or 19% of r²SCAN+rVV10's value.", "zero_point_term_to_add_eV": {"r²SCAN+rVV10": -0.05}}, {"quantity": "reverse barrier", "definition": "The energy of the saddle less that of the path's end.", "eV": {"r²SCAN+rVV10": 3.35, "rev-vdW-DF2": 3.0, "RPBE": 2.8}, "agreement": "The slab's 2 methods with dispersion span 0.35 eV, or 10% of r²SCAN+rVV10's value.", "zero_point_term_to_add_eV": {"r²SCAN+rVV10": 0.02}}, {"quantity": "adsorption energy", "definition": "The energy of the adsorbed complex less that of the reactants apart. It's negative where the gas binds, before it reacts. Only places near the reacting sites were searched.", "eV": {"r²SCAN+rVV10": -0.86, "rev-vdW-DF2": -0.72, "RPBE": -0.08}, "agreement": "The slab's 2 methods with dispersion agree on the sign, and span 0.14 eV, or 16% of r²SCAN+rVV10's value. RPBE, without dispersion, has the same sign as r²SCAN+rVV10.", "zero_point_term_to_add_eV": {"r²SCAN+rVV10": 0.01}}, {"quantity": "reaction energy", "definition": "The energy of the path's end less that of the reactants apart. It's negative where the step releases energy. The product is the minimum in which this path ends, and may not be the lowest.", "eV": {"r²SCAN+rVV10": -4.19, "rev-vdW-DF2": -3.68, "RPBE": -2.77}, "agreement": "The slab's 2 methods with dispersion agree on the sign, and span 0.51 eV, or 12% of r²SCAN+rVV10's value. RPBE, without dispersion, has the same sign as r²SCAN+rVV10.", "zero_point_term_to_add_eV": {"r²SCAN+rVV10": -0.08}}], "rate_constants": {"about": "log₁₀ of rates in s⁻¹ over one saddle at one site, by harmonic transition-state theory. Each takes its method's energies, and r²SCAN+rVV10's quantum vibrations of the atoms that the zero-point terms cover, with those under 50 cm⁻¹ raised to that. The spread is that of the methods with dispersion. It isn't the whole error, since tunnelling, other paths, anharmonic motion and the other atoms' entropy are left out. None is given where a barrier is too low for the theory, or from a molecule that the method binds by under 3kT. They haven't been checked against measurements, and aren't rates of growth or etching.", "tables": [{"of": "Backwards from the path's end over the saddle.", "rates": [{"celsius": 25, "log10_per_second": {"r²SCAN+rVV10": -43.4, "rev-vdW-DF2": -37.6, "RPBE": -34.2}, "spread_in_decades": 5.8}, {"celsius": 250, "log10_per_second": {"r²SCAN+rVV10": -18.7, "rev-vdW-DF2": -15.4, "RPBE": -13.4}, "spread_in_decades": 3.3}, {"celsius": 600, "log10_per_second": {"r²SCAN+rVV10": -5.5, "rev-vdW-DF2": -3.5, "RPBE": -2.3}, "spread_in_decades": 2.0}]}]}, "notes": ["A separate search over sites and conformers found no product of this equation alone that lies more than 0.05 eV below this path's.", "In the potential, 2 of the 10 paths that were found reached the product with no saddle."], "states": {"about": "All of these are r²SCAN+rVV10's, unless a key names another method. An atom's number is its place in the cell, and a bonded neighbour is any atom within about 1.3 times the sum of the covalent radii, which at a saddle can be a mere contact. Energies count from the surface before the step, with any arriving gas far away. An imaginary wavenumber is from DFT's curvature along a direction that the optimiser's model gave, so its size is a lower limit. Stiff vibrations are the harmonic ones above 1300 cm⁻¹, of the atoms around the reacting bonds alone. Atoms' moments are Hirshfeld's. Where a molecule has no bound empty level, its LUMO is a state of its box. A d band's centre is taken from 10 eV below the Fermi level to 5 eV above. The dipole is the whole cell's, and is positive where its positive end is on top.", "in_order": [{"state": "the surface before the step", "is": "a minimum", "bonded_neighbours_Å": {"Nb49": "10 Nb at 2.77 to 3.29"}, "bader_charges_e": {"Nb49": -0.11}, "work_function_eV": 4.67, "d_band_centres_from_the_fermi_level_eV": {"Nb49": 0.74}, "dipole_e_Å": 0.04}, {"state": "the arriving gas", "is": "a molecule of CH₃Cl", "lengths_Å": {"Cl69–C65": 1.78}, "stiff_vibrations_per_cm": [1375, 1478, 1480, 3066, 3168, 3169], "bonded_neighbours_Å": {"C65": "H68 1.09, H67 1.09, H66 1.09, Cl69 1.78", "Cl69": "C65 1.78"}, "bader_charges_e": {"C65": 0.17, "Cl69": -0.3}, "homo_lumo_gap_eV": {"r²SCAN+rVV10": 7.02}}, {"state": "the adsorbed complex", "is": "a minimum off the path, the lowest that was found with the gas whole, which may lie at another site", "energy_eV": -0.86, "lengths_Å": {"Cl69–C65": 1.87, "Cl69–Nb50": 2.65, "Cl69–Nb49": 2.65}, "stiff_vibrations_per_cm": [1432, 1441, 3029, 3161, 3186], "bonded_neighbours_Å": {"Nb49": "Cl69 2.65, 10 Nb at 2.79 to 3.33", "Nb50": "Cl69 2.65, 10 Nb at 2.80 to 3.31", "C65": "H68 1.09, H67 1.09, H66 1.09, Cl69 1.87", "Cl69": "C65 1.87, Nb50 2.65, Nb49 2.65"}, "bader_charges_e": {"Nb49": 0.08, "Nb50": 0.08, "C65": 0.06, "Cl69": -0.46, "sum over the atoms from the gas": -0.21}, "work_function_eV": 3.97, "dipole_e_Å": 0.5, "other_bonds_since_the_reactants": "Nb50–Cl69 formed"}, {"state": "the path's start", "is": "a minimum", "energy_eV": -0.82, "lengths_Å": {"Cl69–C65": 2.01, "Nb49–Cl69": 2.63}, "other_bonds_since_the_reactants": "Nb50–Cl69 and Nb54–Cl69 formed"}, {"state": "the saddle", "is": "a saddle", "energy_eV": -0.84, "lengths_Å": {"Cl69–C65": 2.11, "Nb49–Cl69": 2.59}, "imaginary_wavenumber_per_cm": 83, "stiff_vibrations_per_cm": [1406, 1413, 3044, 3196, 3235], "bonded_neighbours_Å": {"Nb49": "Cl69 2.59, 10 Nb at 2.77 to 3.37", "C65": "H68 1.08, H66 1.08, H67 1.09, Cl69 2.11", "Cl69": "C65 2.11, Nb49 2.59, Nb54 2.59, Nb50 2.77"}, "bader_charges_e": {"Nb49": 0.09, "C65": -0.04, "Cl69": -0.6, "sum over the atoms from the gas": -0.49}, "moments_muB": {"cell": 0.65, "Nb49": 0.04, "C65": 0.29, "Cl69": 0.07}, "work_function_eV": 4.17, "dipole_e_Å": 0.38, "other_bonds_since_the_reactants": "Nb50–Cl69 and Nb54–Cl69 formed"}, {"state": "the path's end", "is": "a minimum", "energy_eV": -4.19, "lengths_Å": {"Cl69–C65": 3.9, "Nb49–Cl69": 2.53}, "stiff_vibrations_per_cm": [1347, 1363, 2775, 2799, 2941], "bonded_neighbours_Å": {"Nb49": "Cl69 2.53, 10 Nb at 2.78 to 3.45", "C65": "H66 1.10, H67 1.12, H68 1.12, Nb62 2.43, Nb51 2.44, Nb50 2.46", "Cl69": "Nb49 2.53, Nb54 2.54, Nb50 2.76"}, "bader_charges_e": {"Nb49": 0.11, "C65": -0.63, "Cl69": -0.73, "sum over the atoms from the gas": -1.38}, "work_function_eV": 4.35, "dipole_e_Å": 0.25, "other_bonds_since_the_reactants": "Nb50–C65, Nb50–Cl69, Nb51–C65, Nb51–H67, Nb54–Cl69, Nb62–C65 and Nb62–H68 formed"}]}, "structures": {"about": "Positions in Å of the reacting groups and the atoms that hold them, with the vacuum along +z. The minima and saddles are r²SCAN+rVV10's. The slab is periodic in its plane, so two bonded atoms may be printed a cell apart.", "the path's start": "Nb49 3.83 5.31 12.93; Nb50 2.78 8.12 12.91; Nb51 1.88 10.77 12.90; Nb54 5.78 8.06 12.93; Nb62 -0.02 8.09 12.90; C65 3.21 7.76 16.35; H66 3.86 7.71 17.21; H67 2.99 8.77 16.01; H68 2.36 7.09 16.37; Cl69 4.36 7.00 14.89", "the saddle": "Nb49 3.83 5.32 12.93; Nb50 2.78 8.12 12.92; Nb51 1.87 10.78 12.90; Nb54 5.77 8.07 12.93; Nb62 -0.03 8.09 12.90; C65 3.15 7.82 16.30; H66 3.88 8.23 16.98; H67 2.55 8.55 15.77; H68 2.61 6.94 16.65; Cl69 4.41 6.97 14.84", "the path's end": "Nb49 3.78 5.30 12.95; Nb50 2.84 8.08 13.01; Nb51 1.88 10.75 12.96; Nb54 5.78 8.11 12.95; Nb62 0.00 8.09 12.96; C65 1.38 9.11 14.69; H66 2.15 8.58 15.27; H67 1.40 10.15 15.10; H68 0.42 8.72 15.11; Cl69 4.56 6.86 14.78"}, "notes_on_the_results": {"doubts": ["The single point of the saddle has a force of 0.58 eV/Å, where the run that made its structure had 0.02. That run had no spin, and the single point has moments."]}, "run_times": ["search for the step's paths with the learned potential PET-MAD and D3(BJ) (69 atoms): 818 s on 16 vCPUs (AMD EPYC).", "starts for a second search with the learned potential PET-MAD and D3(BJ) (69 atoms): 191 s on 8 vCPUs (AMD EPYC).", "searches for saddles and their ends with a learned potential, and not DFT (69 atoms): 158 s on one shared H100.", "r²SCAN+rVV10 relaxation, with the learned potential PET-MAD choosing the steps, 7 runs (64 to 69 atoms): 93 to 508 s each on 16 vCPUs (AMD EPYC, AMD EPYC 9755, Intel Xeon).", "r²SCAN+rVV10 single point, with a search for lower electronic states, 10 runs (64 to 69 atoms): 875 to 3,411 s each on 16 vCPUs (AMD EPYC, AMD EPYC 9755, Intel Xeon, Intel Xeon 6975P-C, Intel Xeon Platinum 8488C).", "r²SCAN+rVV10 relaxation of a molecule in the DFT code, with the learned potential PET-MAD choosing the steps (5 atoms): 14 s on 8 vCPUs (AMD EPYC).", "r²SCAN+rVV10 single point of a molecule in the DFT code, with a search for lower electronic states (5 atoms): 18 s on 8 vCPUs (AMD EPYC).", "r²SCAN+rVV10 search for saddles and their ends in the DFT code, with the learned potential PET-MAD choosing the steps (69 atoms): 3,255 s on 16 vCPUs (Intel Xeon).", "rev-vdW-DF2 single point of a molecule in the DFT code, with a search for lower electronic states (5 atoms): 15 s on 8 vCPUs (AMD EPYC).", "RPBE single point of a molecule in the DFT code, with a search for lower electronic states (5 atoms): 9 s on 8 vCPUs (AMD EPYC).", "rev-vdW-DF2 single point, with a search for lower electronic states (64 atoms): 268 s on 16 vCPUs (AMD EPYC).", "RPBE single point, with a search for lower electronic states (64 atoms): 598 s on 16 vCPUs (Intel Xeon).", "rev-vdW-DF2 single points on 3 structures in the DFT code, with a search for lower electronic states (69 atoms): 885 s on 32 vCPUs (AMD EPYC 9755).", "RPBE single points on 3 structures in the DFT code, with a search for lower electronic states (69 atoms): 949 s on 32 vCPUs (AMD EPYC 9755).", "r²SCAN+rVV10 force constants by finite differences in the DFT code, 4 runs (64 to 69 atoms): 208 to 3,247 s each on 16 vCPUs (AMD EPYC, Intel Xeon).", "r²SCAN+rVV10 force constants by finite differences in the DFT code (5 atoms): 63 s on 8 vCPUs (AMD EPYC)."]}